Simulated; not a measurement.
{"formula": "HfTiI6", "space_group": "C2/m", "property": "band gap", "method": {"name": "HSE06, without phonons or spin–orbit coupling, but for the values that name the coupling", "program": "dft", "known_error": "In our tests on 44 magnetic insulators of 3d metals, HSE06 missed the measured gap, mostly an edge of absorption, by 0.7 eV on average, and was usually too wide."}, "notes": ["Whether the gap is direct is judged in the zone of the magnetic cell, which is twice as large as the crystal's primitive cell and folds its bands.", "HSE06 can hold up moments and open a false gap in a compound that is really a metal, as many with one d electron or a mixed valence are.", "That is with the moments along c, and is only an estimate, since a magnet's band edges may be other states in the two methods.", "The remaining notes are on the crystal's structure and ground state.", "r²SCAN+U+rVV10 can choose the wrong magnetic order, or give one to a crystal that really has none.", "With a U, an order of the d orbitals can distort a crystal far more than it really does."], "structure": {"cell": {"a": 7.21, "b": 12.49, "c": 6.774, "beta": 90.23}, "sites": [["Hf", "2a", 0, 0, 0], ["Ti", "2c", 0, 0, 0.5], ["I", "4i", 0.3216, 0, 0.2439], ["I", "8j", 0.1589, 0.161, 0.7541]], "relaxed_in": "r²SCAN+U+rVV10 (U = 1.4 eV on Ti)", "starting_structure": "a calculated one from the Open Quantum Materials Database"}, "values": {"band_gap_eV": 1.7, "gap_type": "indirect", "least_direct_gap_eV": 1.74, "band_gap_with_spin_orbit_eV": 1.69, "sizes_of_the_largest_moments_within_atomic_spheres_μB": {"Ti": 1.49}}, "ground_state": {"method": "r²SCAN+U+rVV10", "program": "dft", "energy_above_hull_meV_per_atom": 0, "band_gap_eV": 1.33, "band_gap_with_spin_orbit_eV": 1.31, "magnetic_order": "antiferromagnetic"}, "notes_on_the_results": {"notes": ["The gap with spin–orbit coupling is HSE06's, less the 0.01 eV that the coupling takes from the gap in r²SCAN+U+rVV10 on this structure.", "The remaining notes are on the crystal's structure and ground state.", "The crystal's structure is within 0.1 Å of space group P-31m.", "The crystal's relaxation began in space group P-31m with 8 atoms in the primitive cell, and didn't keep that symmetry."]}, "run_times": {"this_property": ["HSE06 single point with band energies, 2 runs (16 atoms, 18 k-points, bands at 4 k-points, spin-polarised): 1.7 to 2.6 min each on 32 vCPUs (Intel Xeon).", "PBEsol+U single point, 2 runs (16 atoms, 4 k-points, spin-polarised): 15 s each on 4 vCPUs (Intel Xeon).", "PBEsol+U search for the lowest filling of the orbitals (16 atoms, 4 k-points, spin-polarised, light settings): 2.4 min on 4 vCPUs (Intel Xeon).", "Together these used 2.5 vCPU-hours."]}}